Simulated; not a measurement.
{"formula": "ScHfRhZn", "space_group": "P4mm", "property": "optical response and colour of a metal", "method": {"name": "r²SCAN", "program": "dft", "known_error": "In our tests on 21 metals, its reflectance near 633 nm missed the measured one by 4 percentage points in the median, but by 19 to 28 in copper, TiN and AuAl₂, and in an earlier test by 38 in VN."}, "notes": ["The spectrum is that of independent particles, without local fields or spin–orbit coupling. The free electrons' damping isn't calculated, but taken as 0.1 eV. The transitions between bands are smeared by 0.1 eV, and their lifetimes, which would smooth peaks and dips, are left out.", "A reflectance is a flat surface's at normal incidence, and the colour is that of its mirror reflection in daylight. They and ε are means over polarisations. The film is free-standing and has that mean ε, and the sunlight is AM1.5G. The sphere is far smaller than the wavelength, and a value for a range is a mean over photon energy.", "The lowest plasmon is taken as the first energy at which ε₁ rises through zero with an ε₂ under 2, or under 5 if that zero is sharp. The strongest peak of energy loss can lie far higher. Over 8 eV ε₁ often grazes zero, so the plasmon can be many eV wide, and another zero could have counted. Its energy hasn't been tested against measurement."], "structure": {"cell": {"a": 3.259, "c": 6.611}, "sites": [["Sc", "1a", 0, 0, 0], ["Hf", "1a", 0, 0, 0.4879], ["Rh", "1b", 0.5, 0.5, 0.2557], ["Zn", "1b", 0.5, 0.5, 0.742]], "relaxed_in": "r²SCAN", "starting_structure": "a calculated one from the Alexandria database"}, "values": {"unscreened_plasma_energy_of_free_electrons_eV": 4.33, "least_unscreened_plasma_energy_over_polarisations_eV": 3.74, "polarisation_of_plasmon_and_onset": "across c", "lowest_plasmon_eV": 13.25, "interband_onset_eV": null, "reflectance_percent": {"450 nm": 47, "550 nm": 51, "633 nm": 54, "650 nm": 54}, "permittivity_at_633_nm": {"ε1": -0.23, "ε2": 21}, "interband_ε2": {"0.5 eV": 24, "0.75 eV": 17, "1 eV": 21, "1.25 eV": 31, "1.5 eV": 22, "2 eV": 20, "3 eV": 9.1, "5 eV": 12}, "plasmonic_quality_−ε1/ε2_at_633_nm": 0.01, "colour_CIELAB": {"L*": 77, "a*": 1, "b*": 5, "C*": 5}, "sunlight_absorbed_by_an_opaque_piece_percent": 46, "daylight_through_a_10_nm_film_percent": 27, "width_of_hyperbolic_range_eV": 0.0, "absorption_of_a_small_sphere_in_water_um2_per_um3": {"400 to 700 nm": 18, "700 to 1350 nm": 5.8}, "mean_interband_ε2_from_800_to_2500_nm": 22}, "ground_state": {"method": "r²SCAN", "program": "dft", "energy_above_hull_meV_per_atom": 33, "magnetic_order": "none"}, "notes_on_the_results": {"notes": ["The free electrons' plasma energy is 4.33 eV (4.6 across c and 3.7 along c). The plasmon is given for light polarised across c, where the crystal conducts best. That polarisation's ε₁ first rises through zero at 0.99 eV, but with an ε₂ of 21 that is too damped to count as a plasmon. The lowest zero that is sharp, or has little loss, is the plasmon at 13.25 eV.", "Up to 8 eV, the mean ε₂ of the transitions between bands has local peaks of 31 at 1.2 eV and 13 at 4.4 eV. For light polarised across c, the ε₂ of the transitions between bands is already over 1 at 0.3 eV, the lowest energy that is looked at, so no onset is given. A clear window, in which it stays under 1 just above the plasmon, is looked for only where the plasmon lies under 5 eV.", "At 633 nm, by axis, ε is 1.0 + 20i across c and −2.7 + 22i along c. Depending on the polarisation, it reflects 53% across c and 58% along c, a contrast of 5 points.", "Between 0.5 and 5 eV, a small sphere of it in water absorbs with its most prominent peak at 2.93 eV, where its cross-section for each volume is 29 μm² per μm³ and ε is −0.65 + 7.9i for the polarisation that absorbs most. By 5 eV that cross-section has risen further, to 46. The sphere's plasmon needs ε₁ near −3.5 and a small ε₂.", "From 2.16 eV to 2.72 eV, ε₁ is negative for one polarisation and positive for another, and that is the widest of several such stretches. But to count as hyperbolic it has to be larger in size than ε₂ in both, and no such range is 0.05 eV wide. Within that stretch it comes nearest at 2.37 eV, where ε is 1.3 + 15i across c and −3.7 + 15i along c."]}, "run_times": {"this_property": ["r²SCAN single point with independent-particle optics (4 atoms, 968 k-points, 484-point k-mesh for the optics, 72 bands, k·p interpolation between the k-points): 48 s on 4 vCPUs (AMD EPYC)."]}}